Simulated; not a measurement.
{"title": "The residual resistivity of YSi (CrB type) with Y on sites of Si, 6.2 for each 100 of all its sites, which is 12% of its Si sites", "composition, at.%": {"Y": 56.2, "Si": 43.8}, "the perfect crystal": "YSi (CrB type), Cmcm (63)", "series": ["The residual resistivity of YSi (CrB type) with Y on sites of Si", "The residual resistivity of YSi (CrB type) with defects, about 6 for each 100 of all the crystal's sites", "The residual resistivity of silicides with the other element on sites of Si, about 6 for each 100 of all the crystal's sites"], "method": "The Kubo–Greenwood formula, summed by our own script on the levels and velocities of plane-wave PAW DFT in VASP 6.6.1, in r²SCAN, PBEsol and LDA, all on structures that PBEsol relaxed at 400 eV on 2×2×2 k-points. Each method has one self-consistent run on each cell, on 8 other inequivalent k-points, at 400 eV, with a Gaussian smearing of 0.1 eV and the PBE PAW datasets Si and Y_sv. The runs have no spin, and no moments were tried. A periodic cell conducts perfectly by itself, so each one's conductivity, as a mean over directions, was summed with an added scattering rate η of 0.1 to 0.5 eV (a Lorentzian's half width), and fitted to 1/(ρ + aη) + cη. The result is the cells' mean ρ, and the extrapolation is our own. The atoms are at rest, so it leaves out phonons, as well as grain boundaries, surfaces, spin–orbit coupling and localisation beyond the cell.", "structures found by": "Three supercells of different shapes each had 96 Y and 96 Si sites. In each, 12 random Si atoms were replaced by Y. Each cell was shaken and relaxed on the learned potential PET-MAD, and PBEsol then relaxed its atoms and its cell. The disorder is frozen in, and wasn't annealed. We didn't calculate whether the crystal would hold so much, or would hold it in this form, so a real film may instead have other defects, clusters or a second phase.", "our tests": "We compared about 680 of our results with about 3 defects for each 100 sites, in PBEsol, with the dilute limit by another method and program, which they needn't match exactly. In hosts with ample carriers, about 530 defects with no spin gave a median of 0.99 times that limit, with four fifths between 0.78 and 1.22 times, and all between 0.3 and 2.5. Another 70 weak scatterers, whose limit is under 5 µΩ·cm, gave 0.8 to 2.3 times, and 34 that were run with spin 0.2 to 1.9. In semimetals and other hosts with few carriers, 46 gave 0.1 to 3.3 times. That leaves out the cases that we call unresolved and ten whose guests lay in another place, and no larger amount was compared. The functionals share these errors, so their spread is no bound on them.", "lab check": "This method narrowly passed its lab check on crystals. r²SCAN (or PBEsol, for three with moments) was off by a factor of 1.32 on average, where our limit for passing is 1.35, against the measured residual resistivities of 21 crystals with 2 to 26% of vacancies or solutes. It gave 0.6 to 1.3 times the measured value, but 3.5 times for one nitride whose perfect crystal is unstable. It put in the right order all ten pairs that differ only in amount, and whose measured values differ by over 20%. None had interstitials or exchanged atoms, and none was of NiAl, TiN, Ru, Mo, Rh or Ir.", "results": {"r²SCAN": {"the residual resistivity, in µΩ·cm": 184, "the same from each cell alone, µΩ·cm": [192, 183, 177], "the same from η of 0.2 to 0.6 eV, µΩ·cm": 189, "the same for the perfect crystal, which should give zero, µΩ·cm": 1.8, "states at the Fermi level, per eV and atom": 0.59, "the perfect crystal's states there": 0.46}, "PBEsol": {"the residual resistivity, in µΩ·cm": 176, "the same from each cell alone, µΩ·cm": [179, 174, 173], "the same from η of 0.2 to 0.6 eV, µΩ·cm": 180, "the same for the perfect crystal, which should give zero, µΩ·cm": 3.0, "states at the Fermi level, per eV and atom": 0.68, "the perfect crystal's states there": 0.51}, "LDA": {"the residual resistivity, in µΩ·cm": 175, "the same from each cell alone, µΩ·cm": [179, 174, 173], "the same from η of 0.2 to 0.6 eV, µΩ·cm": 180, "the same for the perfect crystal, which should give zero, µΩ·cm": 3.2, "states at the Fermi level, per eV and atom": 0.69, "the perfect crystal's states there": 0.51}}, "the methods' range, as % of their mean": 5, "the resistivity over the number of defects for each 100 of all the sites, µΩ·cm": {"r²SCAN": 29, "PBEsol": 28, "LDA": 28}, "each element's rough share of the states at the Fermi level within the atoms' spheres, in r²SCAN, %": {"Y": 92, "Si": 8}, "the relaxed cells, in PBEsol": {"density, g/cm³": 4.66, "the perfect crystal's density, g/cm³": 4.61, "swelling over the perfect crystal with as many sites, % by volume (unsure by 0.5 points or more)": 5.4, "the largest principal strain of any cell against the perfect crystal, at equal volumes, % (unsure by up to 2 points)": 2.5, "rms move of the atoms from their sites, Å": 0.22, "shortest and typical distance from an atom of the first element to the nearest of the second, Å": {"Si–Si": [2.39, 2.48], "Si–Y": [2.71, 2.89], "Y–Y": [2.82, 3.25]}}, "the first cell": {"vectors, Å": [[-14.698, 5.343, -0.001], [-4.184, -10.639, -11.901], [-4.19, -10.66, 11.926]], "atoms, Å": [["Si", -12.61, -4.57, -8.94], ["Si", -16.81, -16.77, 1.01], ["Si", -14.63, -9.77, -0.97], ["Si", -14.63, -11.33, -2.84], ["Si", -14.6, -9.66, 2.94], ["Si", -14.66, -9.72, 6.78], ["Si", -14.56, -11.34, 4.66], ["Si", -12.6, -6.12, -7.03], ["Si", -12.54, -4.65, -0.9], ["Si", -12.55, -6.13, -2.87], ["Si", -12.6, -4.58, 3.0], ["Si", -12.55, -6.19, 1.04], ["Si", -12.58, -6.14, 4.91], ["Si", -16.77, -15.18, -0.97], ["Si", -12.58, -6.05, 9.01], ["Si", -10.79, -0.64, -3.27], ["Si", -14.7, -9.77, -8.89], ["Si", -10.42, -0.76, 1.17], ["Si", -14.68, -9.73, -4.82], ["Si", -12.53, -15.25, 2.95], ["Si", -12.57, -16.86, 1.02], ["Si", -10.52, -9.78, -4.91], ["Si", -10.56, -11.36, -6.84], ["Si", -10.43, -9.82, -1.0], ["Si", -10.48, -11.4, -3.02], ["Si", -10.42, -9.86, 2.98], ["Si", -10.39, -11.45, 0.98], ["Si", -10.48, -9.79, 6.91], ["Si", -10.51, -11.41, 5.01], ["Si", -6.38, 0.79, -1.07], ["Si", -10.54, -11.38, 8.87], ["Si", -8.46, -4.49, -5.02], ["Si", -8.41, -6.11, -7.01], ["Si", -8.38, -6.02, -3.07], ["Si", -8.21, -4.66, 2.98], ["Si", -8.3, -6.2, 1.05], ["Si", -8.44, -4.56, 7.04], ["Si", -8.33, -6.2, 5.06], ["Si", -12.53, -15.25, -0.92], ["Si", -8.38, -6.16, 9.0], ["Si", -10.56, -9.85, -8.83], ["Si", -8.44, -15.22, -0.94], ["Si", -8.42, -16.78, -2.86], ["Si", -8.42, -15.23, 2.99], ["Si", -8.44, -16.81, 1.04], ["Si", -4.13, -4.56, -5.12], ["Si", -4.21, -6.14, -7.01], ["Si", -6.28, -9.79, -4.97], ["Si", -6.31, -11.36, -6.87], ["Si", -6.3, -9.86, -1.12], ["Si", -6.32, -11.42, -3.0], ["Si", -6.28, -9.85, 3.06], ["Si", -6.27, -9.84, 6.93], ["Si", -6.29, -11.42, 4.96], ["Si", -6.3, -9.82, 11.05], ["Si", -4.15, -4.69, -1.2], ["Si", -4.15, -6.15, -3.17], ["Si", -8.41, -15.19, -4.8], ["Si", -4.16, -6.09, 5.17], ["Si", -6.31, -9.81, -8.86], ["Si", -2.16, -0.76, 1.0], ["Si", -18.91, -9.84, -0.92], ["Si", -19.0, -11.35, -2.8], ["Si", -18.9, -9.84, 2.9], ["Si", -18.85, -11.46, 0.99], ["Si", -18.88, -9.84, 6.69], ["Si", -18.94, -11.37, 4.82], ["Si", -16.74, -4.52, -4.98], ["Si", -16.82, -6.09, -6.95], ["Si", -16.85, -4.61, -0.97], ["Si", -16.79, -6.15, -2.98], ["Si", -16.81, -4.56, 2.98], ["Si", -16.8, -6.17, 1.0], ["Si", -16.76, -4.42, 6.97], ["Si", -16.73, -6.07, 4.96], ["Si", -21.04, -15.11, -0.88], ["Si", -16.84, -5.97, 8.92], ["Si", -14.36, 0.77, -1.02], ["Si", -14.97, 0.85, 3.13], ["Si", -14.89, -0.8, 1.04], ["Si", -18.91, -9.73, -4.73], ["Si", -14.58, -0.74, 5.16], ["Si", -16.84, -4.48, -8.93], ["Si", -16.81, -6.06, -10.83], ["Y", -16.89, -12.2, 3.06], ["Y", -8.48, 1.58, 1.03], ["Y", -14.67, -6.84, -0.9], ["Y", -14.55, -14.39, -2.7], ["Y", -14.67, -6.78, 2.94], ["Y", -14.67, -14.72, 1.0], ["Y", -14.63, -11.67, 1.06], ["Y", -14.68, -6.72, 6.98], ["Y", -10.39, -3.75, -7.23], ["Y", -12.43, -1.21, -5.53], ["Y", -12.63, -9.1, -6.87], ["Y", -12.59, -4.26, -4.95], ["Y", -12.55, -1.74, -0.57], ["Y", -12.56, -9.09, -2.91], ["Y", -12.8, -1.57, 2.86], ["Y", -12.48, -9.15, 0.99], ["Y", -16.91, -11.83, -4.55], ["Y", -12.54, -9.1, 4.93], ["Y", -12.42, -4.2, 6.91], ["Y", -16.85, -12.16, -1.1], ["Y", -12.62, -9.04, 8.79], ["Y", -14.73, -6.62, 10.94], ["Y", -10.53, -3.65, -2.91], ["Y", -11.14, 0.98, -1.03], ["Y", -14.72, -6.81, -8.96], ["Y", -10.5, -3.83, 1.22], ["Y", -14.69, -6.78, -4.96], ["Y", -10.28, -4.07, 4.77], ["Y", -15.07, -11.59, -6.83], ["Y", -12.36, -12.19, 3.02], ["Y", -8.45, -9.17, -10.88], ["Y", -10.48, -6.78, -4.99], ["Y", -6.31, -3.83, 5.1], ["Y", -10.43, -6.83, -0.93], ["Y", -10.51, -14.48, -2.92], ["Y", -10.44, -6.9, 2.98], ["Y", -10.46, -14.48, 1.02], ["Y", -10.46, -6.82, 6.99], ["Y", -10.5, -14.49, 4.95], ["Y", -14.7, -17.51, -0.96], ["Y", -6.16, -3.75, -3.25], ["Y", -12.67, -12.11, 6.89], ["Y", -8.43, -9.1, -6.89], ["Y", -8.77, -1.1, -1.34], ["Y", -8.38, -9.1, -3.04], ["Y", -8.16, -4.16, -0.9], ["Y", -8.48, -1.63, 3.25], ["Y", -8.33, -9.15, 1.0], ["Y", -12.6, -12.15, -4.85], ["Y", -8.36, -9.14, 4.99], ["Y", -12.43, -12.16, -1.07], ["Y", -8.42, -9.16, 8.96], ["Y", -10.52, -6.85, -8.96], ["Y", -6.0, -4.25, 1.08], ["Y", -6.71, -1.13, 0.98], ["Y", -8.49, -12.18, -1.16], ["Y", -4.21, -9.15, 8.99], ["Y", -8.5, -12.19, 3.16], ["Y", -8.43, -19.78, 1.09], ["Y", -8.47, -12.16, 6.8], ["Y", -4.18, -9.14, -6.93], ["Y", -6.31, -6.8, -5.05], ["Y", -6.21, -14.37, -6.54], ["Y", -6.26, -6.88, -1.2], ["Y", -6.35, -14.43, -2.82], ["Y", -6.22, -6.88, 3.17], ["Y", -6.33, -14.72, 1.0], ["Y", -6.42, -11.71, 0.99], ["Y", -6.28, -6.85, 7.05], ["Y", -6.3, -14.43, 4.85], ["Y", -10.5, -17.51, -0.93], ["Y", -1.92, -4.12, -3.09], ["Y", -6.35, -11.7, 9.01], ["Y", -4.34, -1.67, -0.87], ["Y", -4.17, -9.16, -3.02], ["Y", -8.41, -11.92, -8.78], ["Y", -4.25, -9.43, 0.98], ["Y", -3.69, -4.33, 3.05], ["Y", -3.66, -6.46, 0.95], ["Y", -8.41, -12.11, -4.96], ["Y", -4.17, -9.12, 4.98], ["Y", -6.31, -6.84, -8.91], ["Y", -1.87, -3.72, 0.61], ["Y", -18.84, -6.85, -1.11], ["Y", -18.97, -14.38, -2.8], ["Y", -18.82, -6.83, 3.08], ["Y", -18.87, -14.46, 1.02], ["Y", -18.82, -6.75, 6.77], ["Y", -14.78, -3.78, -7.1], ["Y", -16.74, -1.5, -5.12], ["Y", -16.9, -9.03, -6.85], ["Y", -16.58, -1.63, -1.35], ["Y", -16.77, -9.07, -2.83], ["Y", -16.6, -1.63, 3.38], ["Y", -16.8, -9.14, 0.99], ["Y", -16.78, -1.45, 7.1], ["Y", -16.76, -9.05, 4.79], ["Y", -21.04, -12.14, -0.92], ["Y", -16.89, -8.85, 8.47], ["Y", -14.56, 3.82, -0.86], ["Y", -14.77, -4.05, -2.78], ["Y", -13.99, -1.01, -3.13], ["Y", -18.98, -6.78, -8.88], ["Y", -14.73, -3.85, 1.01], ["Y", -18.9, -6.75, -4.92], ["Y", -14.73, -3.79, 4.9], ["Y", -21.0, -12.15, 2.96], ["Y", -12.84, 1.58, 1.37]]}, "run_times": ["relaxations with the learned potential PET-MAD, and not DFT, 4 runs (192 atoms): 22 to 33 s each on 4 vCPUs (Intel Xeon).", "PBEsol relaxation, in VASP, 8 runs (192 atoms): 565 to 8,676 s each on 32 vCPUs (AMD EPYC, Intel Xeon).", "r²SCAN single point with optical matrix elements, in VASP, 6 runs (192 atoms): 2,375 to 7,791 s each on 32 vCPUs (AMD EPYC, Intel Xeon).", "PBEsol single point with optical matrix elements, in VASP, 6 runs (192 atoms): 2,180 to 5,454 s each on 32 vCPUs (AMD EPYC, Intel Xeon).", "LDA single point with optical matrix elements, in VASP, 6 runs (192 atoms): 1,990 to 5,147 s each on 32 vCPUs (AMD EPYC, Intel Xeon)."]}